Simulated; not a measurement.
{"what": "Modifying a surface, as before an etch: added HF, on a rearranged form of bare monoclinic HfO₂(001)", "coverage": "3 HF molecules in the cell, which is 2.8 per nm², or 3/4 for each (1×1) cell of the unreconstructed face", "series": "The coverage changes, through 1, 3, 6, 9, 12 and 18 in the cell.", "method": "Plane-wave PAW DFT in our DFT code, with a smooth cutoff centred on 570 eV, a Γ-centred 2×2 mesh, a dipole correction, and Gaussian smearing of 0.02 eV, extrapolated to zero. Slabs and gases were relaxed in r²SCAN+rVV10. RPBE, rev-vdW-DF2 and HSE06 are single points on the r²SCAN+rVV10 structures and lattice, and of those only rev-vdW-DF2 has dispersion. The cell keeps the untreated lattice, so a modified layer can be strained. Energies have no zero-point, thermal or spin–orbit terms, and none is a barrier. Each slab's energy had a search for lower electronic states, spin-polarised ones included (a lighter one in HSE06). Each gas is the lowest of a few shapes, in each functional's own lowest spin, which needn't be the measured ground state.", "starting_surface": "Hf₃₂O₆₄, over 105.5 Å². The slab was cut from the bulk crystal, with 4 trilayers, of which the lowest is held. Its back is bare and relaxed. All that, and any count in its name, describes the surface as it was first made. A further search with nothing added, on learned potentials and then in DFT, found a rearranged form, which is the start here. Its energy against the first, in eV a cell, is -0.35 in r²SCAN+rVV10, -0.07 in RPBE and -0.15 in rev-vdW-DF2. Back bonds broken: 2 Hf–O. New ones: 2 Hf–O. A real surface needn't have this form.", "search": "Basin hopping with short anneals, on the learned potentials PET-MAD-XS and PET-MAD-S (1.6), which have no spin, tried 5,398 structures, with the added atoms on the surface, in its bonds and beneath it. From the lowest, 200 more were tried on another learned potential. The lowest from a search that began on the surface as it was first made was a start and a candidate too. The lowest structures on like materials and with other added elements were also tried here, first on a learned potential. The surface's own atoms could move, but none was added or lost. A structure didn't count if a molecule had come off (but for a hydride that hydrogen bonds hold), if two like added atoms had bonded, if one lay among the held atoms, or if it stood over 6 Å above the starting top. DFT calculated 21 of them and relaxed 21, with PET-MAD-S choosing the optimiser's steps. The lowest in this cell needn't be the real surface's form, nor one that it can reach.", "known_errors": "This surface's values haven't been checked against measurements. On elemental metals, r²SCAN+rVV10 overbound 14 measured adatoms by a mean 12% of their bonds (0.41 eV), and RPBE erred by 5%. Against nine measured enthalpies of reactions among main-group gases, the bare electronic energies were off by a mean 2% (0.16 eV) in r²SCAN+rVV10, 8% in RPBE, 5% in rev-vdW-DF2 and 2% in HSE06. Against four of tungsten's fluorides, which also lack spin–orbit coupling, r²SCAN+rVV10 overbound by a mean 7% (0.9 eV). Removal energies haven't been checked against measurements, and aren't etch rates. They can jump by several eV between coverages, with how well the hole heals. Of about 1,600 whose remaining atoms another calculation also reached, a fifth were over 10% lower with the rest in its lowest known form. RPBE's removal energies can be far below the others'. In one test each on Si, TiN and HfO₂, relaxing the slabs in RPBE at its own volume raised them by 1, 5 and 19% (up to 0.65 eV), which closed under a fifth of that difference. A second search, twice as hard and from another seed, ended over 0.05 eV a cell above or below the first in 3 of 78 plain overlayers, and in 33 of 76 rebuilt layers. Those 33 differed by a median 3% of the mean reaction energy (0.04 eV), and four by over 10%. On the same structures and one k-point, VASP differed from our DFT code by a mean 0.7% in both 173 reaction energies (0.01 eV) and 100 removal energies (0.03 eV). Lower structures can still have been missed. A rebuilt layer's shift of levels depends on the structure that its search ended in, which all the methods share. In 76 such layers a second search moved it by a mean 22% (0.24 eV) in r²SCAN+rVV10, and by up to 2 eV, with a change of sign. It moved 78 plain overlayers' shifts by a mean 4%, and seven of those by 0.05 to 0.5 eV.", "lowest_structure_in_r²SCAN+rVV10": "Back bonds broken in the cell: 1. Added atoms that lie beneath a neighbour, other than H on N, O or a halogen: 0. Still whole: 0 of the 3 HF. New bonds among the surface's own atoms: 1 Hf–O.", "reaction_energies_eV (negative is downhill)": [{"reaction": "HF(g) → HF(surface, split or whole)", "mean_from_the_starting_surface": {"r²SCAN+rVV10": -2.56, "RPBE": -1.69, "rev-vdW-DF2": -2.26, "HSE06": -2.2}, "methods_on_its_sign": "they agree", "mean_from_1_to_3_in_the_cell": {"r²SCAN+rVV10": -2.4, "RPBE": -1.41, "rev-vdW-DF2": -2.06, "HSE06": -1.99}}], "taking_off_an_atom": {"about": "The energy to take one atom of the surface into the gas, alone or with ligands from within 5 Å. PET-MAD-S ranked up to 12 unlike atoms that have enough within that reach, mostly with only their own and the nearest others, and DFT relaxed what the easiest of those left behind. That had no further search, so each value is an upper bound on its reaction's energy in this cell. A lone atom was taken from a modified site. Bonds and moves are net changes, since a like atom can drop into the hole. Only these products were tried.", "from_this_surface": [{"leaves_as": "H₂O(g)", "its_unpaired_electrons_in_r²SCAN+rVV10": 0, "energy_eV": {"r²SCAN+rVV10": 2.32, "RPBE": 1.16, "rev-vdW-DF2": 1.96, "HSE06": 1.93}, "methods_on_the_sign": "they agree", "bonds_cut": {"Hf–O": 2, "O–H": 1}, "net_bonds_gained_by_the_rest": {"Hf–O": -1}, "its_ligands": "It had 1 of its 2 ligands, and took 1 from other atoms.", "atoms_tried": 12, "largest_move_of_the_rest_Å": 0.55}]}, "the_modified_layer": {"about": "All in r²SCAN+rVV10, as means over each group. For the surface's own atoms, two numbers are the values before and after the modification. Bonds are judged by distance. A back bond joins two of the starting surface's atoms, other than H and terminal groups, and counts as broken once it's 25% longer or another atom has gone into it. ICOHP (more negative for a stronger covalent bond, and not a bond energy) and the bond order ICOBI come from our DFT code's own, still provisional projection, and compare only between bonds of the same elements. Bader's charges are left out where their basins are in doubt. Löwdin's depend on the projection, and show only trends.", "added_atoms": [{"atoms": "3 F, bonded to 2 Hf", "height_over_those_Å": 1.08, "Bader_charge_e": -0.78, "Löwdin_charge_e": -0.48, "F–Hf": {"length_Å": 2.154, "range_Å": [2.08, 2.25], "ICOHP_eV": -3.75, "ICOBI": 0.38}}, {"atoms": "3 H, bonded to 1 O", "height_over_those_Å": 0.57, "Bader_charge_e": 0.61, "Löwdin_charge_e": 0.42, "H–O": {"length_Å": 0.968, "ICOHP_eV": -9.26, "ICOBI": 0.77}}], "lowest_and_highest_added_atom_over_the_starting_top_Å": [-0.49, 0.86], "mean_distance_to_the_nearest_like_added_atom_Å": {"H": 4.16, "F": 3.43}, "the_surface's_atoms": [{"atoms": "4 Hf, bonded to 1 F of the added atoms", "rise_Å": 0.07, "Bader_charge_e": [2.65, 2.74], "change_of_Löwdin_charge_e": 0.1, "back_bonds_an_atom": {"before": 5.8, "kept": 5.8}, "kept_back_bonds": {"to": "O", "length_Å": [2.099, 2.151], "ICOHP_eV": [-5.15, -4.58], "ICOBI": [0.643, 0.566]}}, {"atoms": "1 Hf, bonded to 2 F of the added atoms", "rise_Å": -0.1, "Bader_charge_e": [2.65, 2.71], "change_of_Löwdin_charge_e": 0.02, "back_bonds_an_atom": {"before": 5.0, "kept": 4.0, "broken": 1.0}, "kept_back_bonds": {"to": "O", "length_Å": [2.069, 2.039], "ICOHP_eV": [-5.34, -5.69], "ICOBI": [0.687, 0.719]}}, {"atoms": "3 O, bonded to 1 H of the added atoms", "rise_Å": 0.06, "Bader_charge_e": [-1.28, -1.29], "change_of_Löwdin_charge_e": -0.03, "back_bonds_an_atom": {"before": 2.0, "kept": 1.7, "broken": 0.3, "new": {"Hf": 0.3}}, "kept_back_bonds": {"to": "Hf", "length_Å": [1.969, 2.153], "ICOHP_eV": [-7.05, -4.36], "ICOBI": [0.941, 0.526]}}], "broken_back_bonds_in_the_cell": 1}, "levels_eV": {"about": "The edges are the highest filled and lowest empty levels on the mesh, from the vacuum over the top face. The whole slab's are often states of its untreated back, so the upper half's take only levels with a third or more of their weight above about the starting slab's middle, and can jump by 1 eV or more as a level crosses that share. They are a thin slab's, which may be surface states, and aren't the bulk's ionisation energy or electron affinity.", "edges": {"r²SCAN+rVV10": {"before": {"whole_slab": [-7.71, -3.46], "upper_half": [-8.09, -3.24]}, "after": {"whole_slab": [-7.12, -2.86], "upper_half": [-7.43, -2.55]}}, "HSE06": {"before": {"whole_slab": [-8.45, -3.1], "upper_half": [-8.83, -2.92]}, "after": {"whole_slab": [-7.85, -2.49], "upper_half": [-8.17, -2.13]}}}, "rise_of_the_vacuum_level_over_the_held_atoms'_potential": {"r²SCAN+rVV10": -0.59, "RPBE": -0.56, "rev-vdW-DF2": -0.58, "HSE06": -0.61}}, "other_structures": {"others_that_r²SCAN+rVV10_relaxed_to_within_0.01_to_0.2_eV_a_cell": 10, "some_with_other_sites_or_bonds (which needn't be the next lowest)": [{"r²SCAN+rVV10_energy_above_this_one_eV_a_cell": 0.08, "added_atoms": "3 F bonded to 2 Hf; 3 H bonded to 1 O. Broken bonds of the surface's own: 0."}]}, "structure": {"about": "Relaxed in r²SCAN+rVV10, in Cartesian Å, and without its 56 deepest atoms.", "cell": [[10.179, 0.0, 0.0], [0.0, 10.368, 0.0], [0.0, 0.0, 29.0]], "added": ["H 2.11 4.46 12.89", "H 7.03 0.71 12.50", "F 7.99 9.18 12.28", "F 7.92 3.89 12.16", "H 6.10 4.89 12.11", "F 0.25 4.21 11.54"], "others": ["O 2.67 4.08 12.21", "O 7.62 1.29 12.00", "O 2.65 6.85 11.95", "O 2.65 1.30 11.94", "O 7.50 6.58 11.92", "O 5.37 9.43 11.75", "O 0.52 9.41 11.61", "O 5.52 4.33 11.56", "Hf 9.11 0.06 11.06", "Hf 3.74 5.49 11.03", "Hf 8.79 5.47 11.00", "Hf 3.96 0.23 10.99", "Hf 6.64 8.13 10.92", "Hf 1.77 2.72 10.82", "Hf 1.56 7.98 10.75", "Hf 6.81 2.81 10.71", "O 0.03 1.66 10.47", "O 5.11 6.86 10.40", "O 10.17 6.77 10.37", "O 5.17 1.68 10.37", "O 3.13 9.11 9.83", "O 8.29 9.10 9.75", "O 3.24 3.91 9.74", "O 8.28 3.94 9.69", "O 7.88 1.31 9.40", "O 2.77 6.44 9.36", "O 2.79 1.31 9.35", "O 7.86 6.43 9.33", "O 5.89 8.86 9.01", "O 0.87 3.57 8.96", "O 5.95 3.58 8.91", "O 0.81 8.74 8.87", "Hf 4.35 7.58 8.53", "Hf 9.45 2.40 8.52", "Hf 4.33 2.42 8.46", "Hf 9.38 7.54 8.45", "Hf 2.06 10.13 8.10", "Hf 7.17 10.16 8.10", "Hf 2.06 4.93 8.07", "Hf 7.16 4.95 8.04"]}, "beyond_DFT": {"method": "The RPA is exact exchange and the random-phase approximation's correlation on PBEsol's orbitals, in our DFT code, as single points without spin on the r²SCAN+rVV10 structures, and rSE adds renormalised single excitations. The slabs have one shifted k-point, or 2×2 where that needed a large correction, and 10 Å or more of vacuum, and the response a cutoff of 200 eV, with our DFT code's own corrections for the mesh and that cutoff. A 2×2 mesh moved three such energies by at most 2%, and six with large corrections by 1 to 22% (about 0.02 eV at most). 400 eV moved three on Si(100) by about 1%. These values haven't been checked against measurements.", "k_mesh": "1×1", "reaction": "HF(g) → HF(surface, split or whole)", "mean_from_the_starting_surface_eV": {"RPA": -2.32, "RPA+rSE": -2.55}, "doubts": ["rSE may overbind on a metal with an empty d shell: against 13 measured adsorptions on TiO₂ it did so by a mean 29% (0.23 eV), where the plain RPA erred by 8%."]}, "run_times": ["r²SCAN+rVV10 relaxation of the starting surface in our DFT code, with other functionals' single points, 2 runs (96 atoms): 621 to 896 s each on 16 vCPUs (AMD EPYC).", "r²SCAN+rVV10 relaxations of a gas in our DFT code, with other functionals' single points, 2 runs (2 to 3 atoms): 800 to 1,851 s each on 8 vCPUs (AMD EPYC).", "relaxations with the treatment undone, on the learned potential PET-MAD-S (1.6): 60 s on 16 vCPUs (AMD EPYC 9755).", "HSE06 single points in our DFT code, from r²SCAN+rVV10's states, 2 runs (96 to 102 atoms): 2,019 to 4,114 s each on 32 vCPUs (AMD EPYC 9755, Intel Xeon).", "basin hopping on the learned potentials PET-MAD-XS and PET-MAD-S (1.6), 2 runs (102 atoms): 1,149 to 1,157 s each on 16 vCPUs (AMD EPYC, Intel Xeon).", "random changes to structures, with no calculation: 9 s on 4 vCPUs (AMD EPYC).", "relaxations with a learned potential, and not DFT, 4 runs (102 atoms): 2 to 30 s each on one shared H100.", "r²SCAN+rVV10 relaxations of a coverage's candidates in our DFT code, with other functionals' single points (102 atoms): 11,269 s on 16 vCPUs (Intel Xeon).", "r²SCAN+rVV10 relaxations of the surfaces that products leave behind, in our DFT code, with other functionals' single points (99 atoms): 1,387 s on 16 vCPUs (Intel Xeon).", "the RPA on PBEsol's orbitals, in our DFT code, 2 runs (2 to 102 atoms): 10 to 48 s each on one H200.", "the RPA on PBEsol's orbitals, in our DFT code (96 atoms): 50 s on one H100."]}